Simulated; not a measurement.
{"series": "Single impacts of F at 5 eV on bare Si(100), with buckled dimers (p(2×2)), after adding 13.5 F per nm², along the normal", "what_changes": "the aim", "about": "These values are gathered from the members' own records, and the series may have further members that aren't given here. A pair of members is compared in the methods that have both. The methods disagree on it if two put it in opposite orders, each by more than any stated margin, and it's otherwise too close to tell if one is within that margin. Signs are counted likewise. A percentage is null where the mean size is within the margin. Agreement between methods doesn't show that they're right.", "quantities": [{"quantity": "the projectile's greatest depth beneath the host's highest atom, in Å", "methods_and_checks": ["Each value is from one trajectory of a neutral atom into a slab at rest, by Born–Oppenheimer dynamics in VASP in the functional that is named. It hasn't been checked against measurements."], "members": [{"member": "a point 0.1 Å from the highest Si atom", "note": "Its own record lists a doubt.", "r²SCAN": -0.51}, {"member": "point 1 of an evenly scattered sequence", "note": "Its own record lists a doubt.", "r²SCAN": -1.75}]}, {"quantity": "the greatest kinetic energy of any of the slab's atoms, in eV", "methods_and_checks": ["Each value is from one trajectory of a neutral atom into a slab at rest, by Born–Oppenheimer dynamics in VASP in the functional that is named. It hasn't been checked against measurements."], "members": [{"member": "a point 0.1 Å from the highest Si atom", "note": "Its own record lists a doubt.", "r²SCAN": 2.06}, {"member": "point 1 of an evenly scattered sequence", "note": "Its own record lists a doubt.", "r²SCAN": 1.74}]}, {"quantity": "the potential energy at the step with the greatest force on the projectile, in eV", "methods_and_checks": ["Single points in VASP on structures from one r²SCAN trajectory for each member, counted from the slab at rest and the projectile far away. All the methods share those structures, and what an impact leaves is partly chance, so their agreement doesn't make a jump between members a trend. No such energy has been checked against a measurement."], "members": [{"member": "a point 0.1 Å from the highest Si atom", "note": "Its own record lists a doubt.", "r²SCAN": 0.5, "r²SCAN+rVV10": 0.42, "PBEsol": 0.12, "RPBE": 1.08}, {"member": "point 1 of an evenly scattered sequence", "note": "Its own record lists a doubt.", "r²SCAN": 2.38, "r²SCAN+rVV10": 2.32, "PBEsol": 1.97, "RPBE": 2.54}], "agreement": {"margin": 0.2, "all methods": {"on_each_member's_sign": {"agree": 1, "disagree": 0, "too_close_to_tell": 1}, "on_each_pair's_order": {"agree": 1, "disagree": 0}}, "r²SCAN+rVV10 against r²SCAN": {"on_each_member's_sign": {"agree": 2, "disagree": 0}, "on_each_pair's_order": {"agree": 1, "disagree": 0}, "mean_difference": -0.07, "mean_absolute_difference_as_percent_of_the_mean_size": 4.9, "mean_absolute_difference_in_changes_between_members_as_percent_of_their_mean_size": 1.1}, "PBEsol against r²SCAN": {"on_each_member's_sign": {"agree": 1, "disagree": 0, "too_close_to_tell": 1}, "on_each_pair's_order": {"agree": 1, "disagree": 0}, "mean_difference": -0.395, "mean_absolute_difference_as_percent_of_the_mean_size": 27.4, "mean_absolute_difference_in_changes_between_members_as_percent_of_their_mean_size": 1.6}, "RPBE against r²SCAN": {"on_each_member's_sign": {"agree": 2, "disagree": 0}, "on_each_pair's_order": {"agree": 1, "disagree": 0}, "mean_difference": 0.37, "mean_absolute_difference_as_percent_of_the_mean_size": 25.7, "mean_absolute_difference_in_changes_between_members_as_percent_of_their_mean_size": 22.3}}}]}